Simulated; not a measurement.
{"formula": "Y2Ag2USe6", "space_group": "P-1", "property": "electric field gradients and quadrupole couplings", "method": {"name": "r²SCAN+rVV10", "program": "dft", "known_error": "In our tests on 74 crystals, none a known magnet or with a U, 83 quadrupole couplings lay typically 10% from the measured ones, but small ones can be far off, and in four salts with nearly degenerate d orbitals Fe's Mössbauer splittings were mostly 1.6 to 3 times too large."}, "notes": ["The gradients are for atoms at rest. Vzz is the tensor's principal value of largest size. A site's number counts its element's sites in the structure's order.", "Spin–orbit coupling is left out, which can move the gradients at and beside U. In our tests it moved some heavy elements' by next to nothing, and Bi's in Bi₂Se₃ by over half.", "The gradients are those of the magnetic state, whose order, uneven filling of the orbitals or slight distortion can give a site a gradient or an asymmetry that the structure's symmetry forbids. Where it makes a site's atoms differ, the largest is given.", "The remaining notes are on the crystal's structure and ground state.", "A partly filled 5f shell has several states in r²SCAN, and a calculation can end in one that is up to 0.1 eV per atom above the lowest, with another gap and another ranking of the magnetic orders. An order of the 5f electrons can distort a crystal far more here than it really does: in our tests it strained a cubic one by 3.5%.", "The ground state's moments on uranium are the spins alone, without the orbital moments that spin–orbit coupling brings. The real moments on uranium, and their order, may be quite different, or they may vanish.", "r²SCAN puts the filled 5f levels of uranium too high and the empty ones too low, so the real gap may be much wider than r²SCAN's.", "r²SCAN+rVV10 can choose the wrong magnetic order, or give one to a crystal that really has none."], "caution": "The crystal's structure or ground state is in some doubt; see the notes after the results.", "structure": {"cell": {"a": 6.667, "b": 7.164, "c": 7.23, "alpha": 60.32, "beta": 83.2, "gamma": 77.97}, "sites": [["Ag", "2i", 0.4885, 0.8972, 0.2369], ["Y", "2i", 0.0003, 0.3325, 0.3353], ["U", "1a", 0, 0, 0], ["Se", "2i", 0.236, 0.2905, 0.995], ["Se", "2i", 0.2371, 0.6224, 0.3301], ["Se", "2i", 0.2368, 0.9567, 0.6591]], "relaxed_in": "r²SCAN+rVV10", "starting_structure": "a calculated one from the Alexandria database"}, "values": {"sites": {"Ag": {"Vzz_1e21_V_per_m2": -7.59, "asymmetry": 0.71, "Vzz_axis": "at 14° to its shortest bond (to Se)"}, "Y": {"Vzz_1e21_V_per_m2": 2.05, "asymmetry": 0.46}, "U": {"Vzz_1e21_V_per_m2": null}, "Se1": {"Vzz_1e21_V_per_m2": 9.47, "asymmetry": 0.75}, "Se2": {"Vzz_1e21_V_per_m2": 8.99, "asymmetry": 0.07}, "Se3": {"Vzz_1e21_V_per_m2": 8.55, "asymmetry": 0.17}}}, "ground_state": {"method": "r²SCAN+rVV10", "program": "dft", "energy_above_hull_meV_per_atom": 36, "magnetic_order": "ferromagnetic", "kind_of_order_is_decided_in_this_method": false}, "notes_on_the_results": {"notes": ["In 10²¹ V/m², Vzz comes out as +10.8 (asymmetry 0.66) at U. That isn't given as a value, since the f shell may be partly filled, and this calculation can't be relied on for which of its orbitals are filled.", "By Löwdin's projections, Ag's d orbitals hold 9.88 electrons, and dxy + dx²−y² − (dxz + dyz)/2 − dz² is +0.03, with z along the axis of Vzz. These counts move charge from anions to cations, so they compare only between sites with like neighbours, and to about 0.03 electron. A positive imbalance makes Vzz more positive, but uneven p orbitals, which aren't counted, often outweigh it.", "The remaining notes are on the crystal's structure and ground state.", "The crystal's relaxation began in space group C2/m with 11 atoms in the primitive cell, and didn't keep that symmetry.", "The magnetic order is undecided, since the lowest states are too close to rank with confidence.", "The gap depends on the order: in r²SCAN+rVV10 and on the same k-points, another state, with opposed spins and no net moment, has a gap that is 0.10 eV wider."]}, "run_times": {"this_property": ["r²SCAN+rVV10 single point with electric field gradients, with its SCF unconverged (22 atoms, 75 k-points, spin-polarised): 13 min on 16 vCPUs (Intel Xeon).", "r²SCAN+rVV10 single point with electric field gradients (22 atoms, 75 k-points, spin-polarised): 17 min on 32 vCPUs (Intel Xeon).", "r²SCAN+rVV10 single point, with its SCF unconverged (22 atoms, 75 k-points, spin-polarised): 15 min on 16 vCPUs (Intel Xeon).", "r²SCAN+rVV10 single point (22 atoms, 75 k-points, spin-polarised): 12 min on 32 vCPUs (Intel Xeon).", "Together these used 23 vCPU-hours."]}}